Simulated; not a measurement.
{"formula": "TiV2Ir", "space_group": "F-43m", "property": "plasma frequency and Fermi velocity", "method": {"name": "r²SCAN", "program": "The DFT code and BoltzTraP2 26.3.1", "known_error": "In our tests on 28 metals, its plasma frequencies missed the measured ones by 13% in the median and were mostly too high, most of all in the magnets Fe and FeSn, at 1.7 and 2.6 times the measured."}, "notes": ["BoltzTraP2 interpolated the bands from 120 irreducible k-points. The sums over the Fermi surface are at 300 K, without spin–orbit coupling. The plasma frequency is Drude's, unscreened. All electrons are taken to have one mean free path λ, which isn't calculated. Correlations that make electrons heavier are left out.", "These are the figures of the magnetic order that is given, and can change much with that order.", "The remaining notes are on the crystal's structure and ground state.", "r²SCAN can give a metal moments that are too large, or that the real one lacks, and can choose the wrong order."], "structure": {"cell": {"a": 6.093}, "sites": [["Ti", "4a", 0, 0, 0], ["V", "4b", 0.5, 0.5, 0.5], ["V", "4c", 0.25, 0.25, 0.25], ["Ir", "4d", 0.75, 0.75, 0.75]], "relaxed_in": "r²SCAN", "starting_structure": "a calculated one from the Open Quantum Materials Database"}, "values": {"plasma_frequency_eV": 4.18, "rms_fermi_velocity_1e5_m_per_s": 4.11, "resistivity_times_mean_free_path_1e-16_ohm_m2": 12.3, "spin_polarisation_of_current_percent": -64}, "ground_state": {"method": "r²SCAN", "program": "dft", "energy_above_hull_meV_per_atom": 49, "magnetic_order": "ferrimagnetic"}, "notes_on_the_results": {"notes": ["The mean plasma frequency is 1.76 eV for the majority spin and 3.79 eV for the minority spin, which add in squares. In these sums the two spins have 0.06 and 0.50 states per eV and atom, with root-mean-square velocities of 5.35 and 3.94 × 10⁵ m/s. With one relaxation time, the current's spin polarisation is 64%, in favour of the minority spin.", "The remaining notes are on the crystal's structure and ground state.", "Another structure of this formula, one from OQMD in space group Ama2, lies 7 meV per atom below the crystal."]}, "run_times": {"this_property": ["r²SCAN single point with band energies, 3 runs (4 atoms, 16×16×16 k-mesh, spin-polarised): from 27 s (bands at 320 k-points) to 39 s (bands at 120 k-points) on 4 vCPUs, summing to 1.7 min.", "BoltzTraP2, band interpolation and Boltzmann transport, 2 runs (4 atoms, 9 bands): 11 s (56 irreducible k-points) and 13 s (120 irreducible k-points) on 4 vCPUs (AMD EPYC).", "Together these used 8.3 vCPU-minutes."]}}